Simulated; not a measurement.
{"formula": "RbTl3Br4", "space_group": "Cmmm", "property": "relaxed structure and formation energy", "method": {"name": "r²SCAN+rVV10", "program": "our DFT code"}, "notes": ["A learned potential took the relaxation's first steps, and DFT finished it. No distortion of lower symmetry was looked for, except any that an order of spins or orbitals brings, so the crystal may be unstable against one.", "The values with spin–orbit coupling rest on a further run, with no atom moved. All the others leave it out. In our tests on six compounds, our DFT code and VASP differed by 0.01 eV per atom on average in the coupling's effect on the formation energy.", "The hull is built from a list of measured and predicted phases of these elements, in the same method. Most of those were relaxed by a learned potential and then loosely by DFT, which in a few left the potential's cell as it was.", "Without spin–orbit coupling, which lowers free atoms of Tl, Pb, Bi and Po, the cohesive energy is too high.", "A label such as Tl1 counts that element's sites, in the structure's order.", "The formation energy is relative to bcc Rb, hcp Tl and solid Br₂.", "Our list of phases has no other structure of this formula, so none was compared.", "Without spin–orbit coupling, the gap in r²SCAN+rVV10 of a halide of Tl or Pb is typically about 10% too narrow.", "With spin–orbit coupling a gap in r²SCAN+rVV10 is usually too narrow, so it needn't be nearer the real one than the gap without."], "values": {"formation_energy_eV_per_atom": -1.183, "energy_above_hull_meV_per_atom": 29, "cohesive_energy_eV_per_atom": 2.91, "band_gap_eV": 2.67, "gap_is_direct": true, "least_direct_gap_eV": 2.67, "density_g_per_cm3": 5.72, "volume_Å3_per_atom": 36.95, "magnetic_order": "none", "formation_energy_with_spin_orbit_eV_per_atom": -1.118, "band_gap_with_spin_orbit_eV": 2.33, "least_direct_gap_with_spin_orbit_eV": 2.33, "dimensions_of_bonding": 3, "is_polar": false, "nearest_neighbours_Å": {"Tl–Br": 3.3, "Rb–Br": 3.35}, "neighbours": {"Rb": "6 Br (2 at 3.35 and 4 at 3.36 Å) [RbBr₆ octahedron]", "Tl1": "6 Br (4 at 3.30 and 2 at 3.31 Å) [TlBr₆ octahedron]", "Tl2": "6 Br at 3.33 Å [TlBr₆ octahedron]", "Br1": "4 Tl (2 at 3.30 and 2 at 3.33 Å) and 2 Rb at 3.36 Å", "Br2": "5 Tl (1 at 3.31 and 4 at 3.33 Å) and 1 Rb at 3.35 Å"}, "lowest_mixture_of_other_formulas": [{"formula": "TlBr", "space_group": "Pm-3m", "share_of_atoms": 0.75, "formation_energy_eV_per_atom": -0.954, "structure_is_from": "the Materials Project"}, {"formula": "RbBr", "space_group": "Pm-3m", "share_of_atoms": 0.25, "formation_energy_eV_per_atom": -1.985, "structure_is_from": "the Materials Project"}], "energy_above_that_mixture_meV_per_atom": 29}, "structure": {"cell": {"a": 9.423, "b": 13.319, "c": 4.71}, "sites": [["Rb", "2a", 0, 0, 0], ["Tl", "2b", 0.5, 0, 0], ["Tl", "4f", 0.25, 0.25, 0.5], ["Br", "4h", 0.2542, 0, 0.5], ["Br", "4i", 0, 0.2518, 0]], "relaxed_in": "r²SCAN+rVV10", "before_relaxation": {"source": "a calculated one from the Alexandria database", "space_group": "Cmmm", "cell": {"a": 9.624, "b": 13.618, "c": 4.824}, "sites": [["Rb", "2a", 0, 0, 0], ["Tl", "2b", 0.5, 0, 0], ["Tl", "4f", 0.25, 0.25, 0.5], ["Br", "4h", 0.2545, 0, 0.5], ["Br", "4i", 0, 0.2519, 0]]}}, "notes_on_the_results": {"notes": ["Through its 6 Br, Tl1 shares edges with 10 Tl. Through its 6 Br, Tl2 shares edges with 8 Tl, and corners with 6 Tl (Tl–Br–Tl 179°). That count leaves out Rb.", "The RbBr in the mixture lies 3 meV per atom below its usual form, which is in space group Fm-3m (COD 9009737).", "The relaxed crystal is itself among the listed phases, one from Alexandria.", "No moments survive from a start with parallel spins.", "The band gap is direct, at the zone-boundary point k = (0, 1, 0.5). The valence bands are as high at Γ, to within 0.01 eV. Here k is in the reciprocal axes of the conventional cell."], "on_the_method": {"known_error": "On compounds with a large volume per atom in our tests, it missed measured formation enthalpies by 0.06 eV per atom and volumes by 1.7% on average. Its competing phases and elements may have used any of our builds. Put on one zero, their energies agreed within 0.13 meV per atom in nine of ten, but about one magnetic run in fifty ended in another state."}}, "run_times": {"relaxation_and_ground_state": ["The learned potential PET-MAD, first guess at the structure, which DFT may not use (8 atoms): 10 s on 4 vCPUs (AMD EPYC).", "Our DFT code, r²SCAN+rVV10 single point, 2 runs (8 atoms): 5 s (24 k-points) and 8 s (32 k-points, spin-polarised) on 4 vCPUs (AMD EPYC).", "Our DFT code, r²SCAN+rVV10 relaxation (8 atoms, 32 k-points, 5 steps): 12 s on 4 vCPUs (AMD EPYC).", "Our DFT code, r²SCAN+rVV10 relaxation (8 atoms, 120 k-points, 4 steps): 12 s on 16 vCPUs (AMD EPYC).", "Our DFT code, r²SCAN+rVV10 single point with band energies (8 atoms, 32 k-points, bands at 79 k-points): 6 s on 16 vCPUs (AMD EPYC).", "Our DFT code, r²SCAN+rVV10 single point with band energies (8 atoms, 32 k-points, bands at 27 k-points): 9 s on 4 vCPUs (AMD EPYC).", "Our DFT code, r²SCAN+rVV10+SOC single point with band energies, 2 runs (8 atoms, 24 k-points): 8 s (bands at 10 k-points) and 9 s (with a search for the band edges over many further k-points) on 16 vCPUs.", "Together these used 12 vCPU-minutes."]}}